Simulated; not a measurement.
{"formula": "MgTaF6", "space_group": "P-1", "property": "Bader charges", "method": {"name": "r²SCAN, with Bader's analysis of the density", "program": "our DFT code", "known_error": "In our tests on over 100 crystals, our DFT code's and VASP's mean charges of an element differed by 0.01 e in the median, and by about 0.3 e at most, in perchlorates, where our DFT code's match a calculation with all the electrons."}, "notes": ["A Bader charge is not an oxidation state: in a salt it's usually smaller, and in an alloy it also counts how the atoms share the space.", "Our own script averages the atoms' charges, and gives any maximum of the density on a bond between two like atoms of a non-metal or metalloid to those atoms.", "The values leave out spin–orbit coupling.", "The remaining notes are on the crystal's structure and ground state.", "The magnetic orders were compared without spin–orbit coupling, which is strong on Ta, and can change which is lowest.", "r²SCAN can choose the wrong magnetic order, or give one to a crystal that really has none."], "caution": "The crystal's structure or ground state is in some doubt; see the notes after the results.", "values": {"mean_charges_e": {"Mg": 1.81, "Ta": 2.84, "F": -0.77}, "mean_basin_volumes_Å3": {"Mg": 4.5, "Ta": 11.3, "F": 15.5}}, "structure": {"cell": {"a": 5.106, "b": 5.22, "c": 5.328, "alpha": 65.07, "beta": 66.1, "gamma": 64.24}, "sites": [["Mg", "1a", 0, 0, 0], ["Ta", "1h", 0.5, 0.5, 0.5], ["F", "2i", 0.1674, 0.3322, 0.7555], ["F", "2i", 0.257, 0.8575, 0.2579], ["F", "2i", 0.3267, 0.7474, 0.7621]], "relaxed_in": "r²SCAN", "starting_structure": "a calculated one from the Alexandria database"}, "ground_state": {"method": "r²SCAN", "program": "our DFT code", "energy_above_hull_meV_per_atom": 72, "magnetic_order": "ferromagnetic", "kind_of_order_is_decided_in_this_method": false}, "notes_on_the_results": {"notes": ["The basins leave out 2% of the cell, where the density is under 0.001 electrons per bohr³.", "The remaining notes are on the crystal's structure and ground state.", "The magnetic order is undecided, since the lowest states are too close to rank with confidence.", "The gap depends on the order: in r²SCAN and on the same k-points, another state, with opposed spins and no net moment, has a gap that is 0.09 eV wider.", "Without a U, the gap in r²SCAN of a compound with moments on an open d shell can be several times too narrow."]}, "run_times": {"this_property": ["Our DFT code, r²SCAN single point with Bader charges (8 atoms, 384 k-points, spin-polarised): 24 s on 16 vCPUs (AMD EPYC)."]}}